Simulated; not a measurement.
{"formula": "TlMnInBr6", "space_group": "P-31c", "property": "magnetic ground state among collinear orders", "method": {"name": "r²SCAN+U+rVV10 (U = 1.7 eV on Mn)", "program": "dft", "known_error": "On oxides and halides with a U in our tests, it told rightly whether a magnet has a net moment or is an antiferromagnet in 158 of 184, missed measured ordered moments by 0.3 μB on average, and gave an order to 10 of 11 that really have none. Its competing phases and elements may have used any of our builds. Put on one zero, their energies agreed within 0.13 meV per atom in nine of ten, but about one magnetic run in fifty ended in another state."}, "notes": ["The moments are spins alone, and a site's is that within a sphere whose radius is about 0.4 of its atom's shortest bond.", "The values with spin–orbit coupling rest on a further run, with no atom moved and the spins started along c. All the others leave it out.", "In our tests on five chlorides and bromides, the gap in r²SCAN with a U was up to 1.5 eV too narrow.", "The nearest spins form triangles, whose three spins can't all be opposed. So a non-collinear order, which this search leaves out, may be lower."], "caution": "Some of these results are doubtful; see the notes after them.", "structure": {"cell": {"a": 6.947, "c": 14.13}, "sites": [["Tl", "2b", 0, 0, 0], ["Mn", "2c", "1/3", "2/3", 0.25], ["In", "2d", "2/3", "1/3", 0.25], ["Br", "12i", -0.0002, 0.3711, 0.1399]], "relaxed_in": "r²SCAN+U+rVV10 (U = 1.7 eV on Mn)", "starting_structure": "a calculated one from the Alexandria database"}, "values": {"magnetic_order": "antiferromagnetic", "kind_of_order_is_decided_in_this_method": true, "net_moment_μB_per_formula_unit": 0.0, "site_moments_μB": {"Mn": [4.56, -4.56]}, "with_spin_orbit": {"sizes_of_spin_moments_μB": {"Mn": 4.56}}, "without_it_on_the_same_k_points": {"sizes_of_spin_moments_μB": {"Mn": 4.56}}, "list_of_orders": [{"order": "the ground state's order (spins opposed in 2/3 of the Mn–Mn pairs at 6.95 Å and 1/3 at 8.12 Å)", "energy_meV_per_magnetic_atom": -0.5}, {"order": "spins opposed in 2/3 of the Mn–Mn pairs at 6.95 Å and half at 8.12 Å", "energy_meV_per_magnetic_atom": -0.4}, {"order": "spins opposed in 2/3 of the Mn–Mn pairs at 6.95 Å and 2/3 at 8.12 Å", "energy_meV_per_magnetic_atom": -0.3}, {"order": "spins opposed in none of the Mn–Mn pairs at 6.95 Å and all at 8.12 Å", "energy_meV_per_magnetic_atom": -0.2}, {"order": "parallel spins", "energy_meV_per_magnetic_atom": 0}]}, "ground_state": {"method": "r²SCAN+U+rVV10", "program": "dft", "energy_above_hull_meV_per_atom": 31}, "notes_on_the_results": {"notes": ["By their coarse meshes of k-points, the list's energies can be several meV off.", "The lowest orders that were compared lie within 1 meV per magnetic atom of each other, so in this method the crystal would order only below about 10 K, if at all, unless other pairs of spins couple more strongly.", "Spins are opposed in 2/3 of the Mn–Mn pairs at 6.95 Å and in 1/3 at 8.12 Å. The spins form (100) layers 2.0 to 4.0 Å apart, two up and two down. With its spins parallel, the net moment is 5.00 μB per formula unit, which counts the spin outside the spheres too.", "This is the lowest state found from six collinear starts. The list's distances and energies, per Mn, are from rougher runs with fewer k-points, on the structure relaxed from parallel spins. With the full k-points, and relaxed only where that promised a gain, this state lies 0.5 meV per Mn below parallel spins. Relaxing this order promised next to no gain, so its structure is the one to which the parallel start relaxed. The list leaves out further states, from −0.1 up."]}}